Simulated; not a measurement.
{"formula": "BaSr11Al4O16F4", "space_group": "P422", "property": "refractive index and optical absorption", "method": {"name": "r²SCAN by independent particles, moved to HSE06's gap, without excitons, local fields, phonons or spin–orbit coupling", "program": "dft", "known_error": "In our tests on 54 crystals with direct gaps over 1.2 eV, it missed the refractive index measured below the gap by 3% on average, while Abbe numbers were about a quarter too high, and absorption near the edge was often only half the measured."}, "notes": ["The remaining notes are on the crystal's structure and ground state.", "The gap in r²SCAN is typically 20 to 30% too narrow, by our tests."], "structure": {"cell": {"a": 6.794, "c": 11.163}, "sites": [["Ba", "1a", 0, 0, 0], ["Sr", "1b", 0, 0, 0.5], ["Sr", "1c", 0.5, 0.5, 0], ["Sr", "1d", 0.5, 0.5, 0.5], ["Sr", "8p", 0.1689, 0.3327, 0.2513], ["Al", "2e", 0.5, 0, 0], ["Al", "2f", 0.5, 0, 0.5], ["O", "8p", 0.1423, 0.3586, 0.6015], ["O", "8p", 0.1447, 0.3625, 0.8972], ["F", "2g", 0, 0, 0.2566], ["F", "2h", 0.5, 0.5, 0.2535]], "relaxed_in": "r²SCAN", "starting_structure": "a calculated one from the Materials Project"}, "values": {"refractive_index_at_long_wavelengths": 1.76, "electronic_permittivity": 3.1, "refractive_index_at_589_nm": 1.78, "refractive_index_at_589_nm_by_polarisation": {"across c": 1.79, "along c": 1.77}, "birefringence_at_long_wavelengths": 0.011, "birefringence_at_589_nm": 0.012, "abbe_number": 52, "onset_of_direct_absorption_at_1_per_μm_eV": 6.36, "onset_above_band_gap_eV": 0.4, "onset_of_direct_absorption_at_10_per_μm_eV": 7.09, "direct_absorption_at_589_nm_per_μm": 0, "efficiency_of_an_ideal_solar_cell_0.5_μm_thick_by_direct_absorption_percent": 0.0}, "ground_state": {"method": "r²SCAN", "program": "dft", "energy_above_hull_meV_per_atom": 1, "magnetic_order": "none"}, "notes_on_the_results": {"notes": ["Every transition is moved up by 0.87 eV, which makes the least direct gap 6.07 eV, as in HSE06. The band gap in HSE06 is 5.97 eV, and without phonons nothing is absorbed between the two. The calculated cell is nearly 2 copies of a smaller one, whose bands it folds together, so the least direct gap here may be an indirect gap of that smaller cell.", "The transition across r²SCAN's least direct gap, at Γ in this cell's folded zone, is forbidden or nearly so: its Kane energy 2|p|²/m is under 0.01 eV. The first transition at that point whose mean Kane energy is 1 eV or more lies 0.26 eV higher.", "Some polarisation reaches 1 per μm at 6.35 eV, and at 6.45 eV all of them do, a spread of 0.10 eV. By axis, it is first reached at 6.35 eV across c and 6.45 eV along c.", "Up to 13 eV, the mean ε₂, smoothed by 0.1 eV, has peaks of 4.7 at 9.2 eV and 2.9 at 12.3 eV.", "The onsets share the error of HSE06's gap. In our tests on crystals other than halides to which it gave 4 to 6 eV, HSE06 missed 14 measured band gaps by 0.4 eV on average, nearly always too narrow, and 28 edges of absorption by as much, either way."]}, "run_times": {"this_property": ["HSE06 single point with band energies (36 atoms, 18 k-points, bands at 5 k-points): 43 s on 16 vCPUs (AMD EPYC).", "r²SCAN single point with independent-particle optics (36 atoms, 36 k-points, 18-point k-mesh for the optics, 297 bands, k·p interpolation between the k-points): 4.5 min on 4 vCPUs (AMD EPYC).", "r²SCAN single point with independent-particle optics (36 atoms, 36 k-points, 1 k-point for the optics, 129 empty bands): 76 s on 4 vCPUs (AMD EPYC).", "Together these used 35 vCPU-minutes."]}}